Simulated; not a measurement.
{"formula": "BaMn3Fe3O11", "space_group": "Cmcm", "property": "band gap", "method": {"name": "HSE06, without phonons or spin–orbit coupling", "program": "dft", "known_error": "In our tests on 44 magnetic insulators of 3d metals, HSE06 missed the measured gap, mostly an edge of absorption, by 0.7 eV on average, and was usually too wide."}, "notes": ["The least direct gap is taken within one spin.", "Coordinates of k are in the reciprocal axes of the conventional cell.", "The remaining notes are on the crystal's structure and ground state.", "r²SCAN+U can choose the wrong magnetic order, or give one to a crystal that really has none."], "structure": {"cell": {"a": 5.744, "b": 10.237, "c": 13.212}, "sites": [["Ba", "4c", 0, 0.1639, 0.25], ["Mn", "4a", 0, 0, 0], ["Mn", "8d", 0.25, 0.25, 0], ["Fe", "4c", 0, 0.8278, 0.25], ["Fe", "8f", 0, 0.4986, 0.6442], ["O", "4c", 0, 0.646, 0.25], ["O", "8f", 0, 0.1847, 0.5833], ["O", "8f", 0, 0.3209, 0.0779], ["O", "8g", 0.2297, 0.4254, 0.25], ["O", "16h", 0.237, 0.0911, 0.0741]], "relaxed_in": "r²SCAN+U (U = 1.7 eV on Mn and 2.5 eV on Fe)", "starting_structure": "a calculated one from the Materials Project"}, "values": {"band_gap_eV": 2.02, "gap_type": "indirect", "valence_top_at": "Γ", "conduction_bottom_at": "zone-boundary point k = (0, 1, 0)", "least_direct_gap_eV": 2.09, "least_direct_gap_at": "Γ", "sizes_of_the_largest_moments_within_atomic_spheres_μB": {"Fe": 4.0, "Mn": 3.29}}, "ground_state": {"method": "r²SCAN+U", "program": "dft", "energy_above_hull_meV_per_atom": 0, "band_gap_eV": 0.87, "magnetic_order": "ferrimagnetic"}, "notes_on_the_results": {"notes": ["Both edges belong to the majority spin.", "The remaining notes are on the crystal's structure and ground state.", "The crystal's relaxation began in space group Cmc2_1 with 36 atoms in the primitive cell, and ended within 0.03 Å of the higher symmetry of space group Cmcm."]}, "run_times": {"this_property": ["HSE06 single point with band energies (36 atoms, 24 k-points, bands at 3 k-points, spin-polarised): 79 s on 32 vCPUs (AMD EPYC)."]}}